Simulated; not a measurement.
{"formula": "Zr2MoGe6", "space_group": "C222", "property": "optical response and colour of a metal", "method": {"name": "r²SCAN", "program": "dft", "known_error": "In our tests on 21 metals, its reflectance near 633 nm missed the measured one by 4 percentage points in the median, but by 19 to 28 in copper, TiN and AuAl₂, and in an earlier test by 38 in VN."}, "notes": ["The spectrum is that of independent particles, without local fields or spin–orbit coupling. The free electrons' damping isn't calculated, but taken as 0.1 eV. The transitions between bands are smeared by 0.1 eV, and their lifetimes, which would smooth peaks and dips, are left out.", "A reflectance is a flat surface's at normal incidence, and the colour is that of its mirror reflection in daylight. They and ε are means over polarisations. The film is free-standing and has that mean ε, and the sunlight is AM1.5G. The sphere is far smaller than the wavelength, and a value for a range is a mean over photon energy.", "The lowest plasmon is taken as the first energy at which ε₁ rises through zero with an ε₂ under 2, or under 5 if that zero is sharp. The strongest peak of energy loss can lie far higher. Over 8 eV ε₁ often grazes zero, so the plasmon can be many eV wide, and another zero could have counted. Its energy hasn't been tested against measurement."], "values": {"unscreened_plasma_energy_of_free_electrons_eV": 3.6, "least_unscreened_plasma_energy_over_polarisations_eV": 3.42, "polarisation_of_plasmon_and_onset": "none, as they are those of the mean ε", "lowest_plasmon_eV": 18.54, "interband_onset_eV": null, "reflectance_percent": {"450 nm": 56, "550 nm": 57, "633 nm": 55, "650 nm": 55}, "permittivity_at_633_nm": {"ε1": 13, "ε2": 29}, "interband_ε2": {"0.5 eV": 49, "0.75 eV": 38, "1 eV": 37, "1.25 eV": 31, "1.5 eV": 26, "2 eV": 29, "3 eV": 24, "5 eV": 15}, "colour_CIELAB": {"L*": 80, "a*": -1, "b*": 0, "C*": 1}, "sunlight_absorbed_by_an_opaque_piece_percent": 43, "daylight_through_a_10_nm_film_percent": 15, "width_of_hyperbolic_range_eV": 0.0, "absorption_of_a_small_sphere_in_water_um2_per_um3": {"400 to 700 nm": 8.7, "700 to 1350 nm": 3.9}, "mean_interband_ε2_from_800_to_2500_nm": 35}, "structure": {"cell": {"a": 5.036, "b": 8.809, "c": 6.894}, "sites": [["Zr", "4k", 0.25, 0.25, 0.6641], ["Mo", "2a", 0, 0, 0], ["Ge", "4g", 0, 0.3325, 0], ["Ge", "8l", 0.2424, 0.4207, 0.3233]], "relaxed_in": "r²SCAN", "starting_structure": "a calculated one from the Alexandria database"}, "ground_state": {"method": "r²SCAN", "program": "dft", "energy_above_hull_meV_per_atom": 102, "magnetic_order": "none"}, "notes_on_the_results": {"notes": ["The free electrons' plasma energy is 3.60 eV (3.4 along a, 3.6 along b and 3.7 along c). The mean ε₁ first rises through zero at 0.63 eV, but with an ε₂ of 45 that is too damped to count as a plasmon. The lowest zero that is sharp, or has little loss, is the plasmon at 18.54 eV.", "The mean ε₂ of the transitions between bands is already over 1 at 0.3 eV, the lowest energy that is looked at, so no onset is given. A clear window, in which it stays under 1 just above the plasmon, is looked for only where the plasmon lies under 5 eV.", "At 633 nm, depending on the polarisation, it reflects 56% along a, 58% along b and 52% along c, a contrast of 6 points.", "The absorption of a small sphere of it in water has no strong, clear peak between 0.5 and 5 eV, but rises to 36 μm² per μm³ by 5 eV. The sphere's plasmon needs ε₁ near −3.5 and a small ε₂.", "From 2.42 eV to 3.49 eV, ε₁ is negative for one polarisation and positive for another, and that is the widest of several such stretches. But to count as hyperbolic it has to be larger in size than ε₂ in both, and no such range is 0.05 eV wide. Within that stretch it comes nearest at 2.96 eV, where ε is 2.6 + 24i along a, −3.0 + 20i along b and 7.3 + 28i along c."]}, "run_times": {"this_property": ["r²SCAN single point with independent-particle optics (9 atoms, 400 k-points, 200-point k-mesh for the optics, 123 bands, k·p interpolation between the k-points): 2.4 min on 4 vCPUs (Intel Xeon)."]}}